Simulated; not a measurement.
{"formula": "PtAg15", "space_group": "P-6m2", "property": "optical response and colour of a metal", "method": {"name": "r²SCAN", "program": "dft", "known_error": "In our tests on 21 metals, its reflectance near 633 nm missed the measured one by 4 percentage points in the median, but by 19 to 28 in copper, TiN and AuAl₂, and in an earlier test by 38 in VN."}, "notes": ["The spectrum is that of independent particles, without local fields or spin–orbit coupling. The free electrons' damping isn't calculated, but taken as 0.1 eV. The transitions between bands are smeared by 0.1 eV, and their lifetimes, which would smooth peaks and dips, are left out.", "A reflectance is a flat surface's at normal incidence, and the colour is that of its mirror reflection in daylight. They and ε are means over polarisations. The film is free-standing and has that mean ε, and the sunlight is AM1.5G. The sphere is far smaller than the wavelength, and a value for a range is a mean over photon energy.", "r²SCAN puts the filled d bands of Ag too high, so any transitions from them begin too low, in a true metal by some tenths of an eV.", "The lowest plasmon is taken as the first energy at which ε₁ rises through zero with an ε₂ under 2, or under 5 if that zero is sharp."], "structure": {"cell": {"a": 5.776, "c": 9.49}, "sites": [["Pt", "1a", 0, 0, 0], ["Ag", "1b", 0, 0, 0.5], ["Ag", "2h", "1/3", "2/3", 0.252], ["Ag", "3j", 0.4994, 0.5006, 0], ["Ag", "3k", 0.5008, 0.4992, 0.5], ["Ag", "6n", 0.8343, 0.1657, 0.2479]], "relaxed_in": "r²SCAN", "starting_structure": "a calculated one from the Alexandria database"}, "values": {"unscreened_plasma_energy_of_free_electrons_eV": 7.03, "least_unscreened_plasma_energy_over_polarisations_eV": 6.61, "polarisation_of_plasmon_and_onset": "along c", "lowest_plasmon_eV": null, "interband_onset_eV": null, "reflectance_percent": {"450 nm": 70, "550 nm": 77, "633 nm": 82, "650 nm": 83}, "permittivity_at_633_nm": {"ε1": -14, "ε2": 6.2}, "interband_ε2": {"0.5 eV": 71, "0.75 eV": 24, "1 eV": 12, "1.25 eV": 6.0, "1.5 eV": 4.1, "2 eV": 5.4, "3 eV": 2.8, "5 eV": 3.9}, "plasmonic_quality_−ε1/ε2_at_633_nm": 2.3, "colour_CIELAB": {"L*": 91, "a*": 1, "b*": 6, "C*": 6}, "sunlight_absorbed_by_an_opaque_piece_percent": 16, "daylight_through_a_10_nm_film_percent": 46, "width_of_hyperbolic_range_eV": 0.0, "absorption_of_a_small_sphere_in_water_um2_per_um3": {"400 to 700 nm": 38, "700 to 1350 nm": 1.4}, "mean_interband_ε2_from_800_to_2500_nm": 18}, "ground_state": {"method": "r²SCAN", "program": "dft", "energy_above_hull_meV_per_atom": 7, "magnetic_order": "none"}, "notes_on_the_results": {"notes": ["The free electrons' plasma energy is 7.03 eV (6.6 across c and 7.8 along c). The plasmon is given for light polarised along c, where the crystal conducts best. That polarisation's ε₁ first rises through zero at 3.59 eV, but with an ε₂ of 4.5 that is too damped to count as a plasmon. With such a loss a zero counts only if its width is under a fifth of its energy, and this one's width is 2.31 eV. That polarisation has no plasmon up to 23 eV.", "Up to 8 eV, the mean ε₂ of the transitions between bands has local peaks of 5.5 at 2.0 eV and 4.9 at 3.9 eV. For light polarised along c, the ε₂ of the transitions between bands is already over 1 at 0.3 eV, the lowest energy that is looked at, so no onset is given.", "At 633 nm, depending on the polarisation, it reflects 81% across c and 85% along c, a contrast of 4 points.", "Between 0.5 and 5 eV, a small sphere of it in water absorbs with its most prominent peak at 3.07 eV, where its cross-section for each volume is 111 μm² per μm³ and ε is −2.8 + 2.8i for the polarisation that absorbs most. The sphere's plasmon needs ε₁ near −3.5 and a small ε₂.", "From 6.50 eV to 6.95 eV, ε₁ is negative for one polarisation and positive for another, and that is the widest of several such stretches. But to count as hyperbolic it has to be larger in size than ε₂ in both, and no such range is 0.05 eV wide. Within that stretch it comes nearest at 6.77 eV, where ε is 0.14 + 2.3i across c and −0.14 + 2.3i along c."]}, "run_times": {"this_property": ["r²SCAN single point with independent-particle optics (16 atoms, 320 k-points, 239 bands, k·p interpolation between the k-points): 4.7 min on 4 vCPUs (Intel Xeon)."]}}